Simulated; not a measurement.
{"formula": "TlPuCl6", "space_group": "R-3", "property": "magnetic ground state among collinear orders", "method": {"name": "r²SCAN+U (U = 1 eV on Pu)", "program": "dft", "known_error": "Our tests don't give its error for the magnetic order of a compound of Np or Pu, and it can choose the wrong order, or give one to a crystal that really has none."}, "notes": ["The moments are spins alone, and a site's is that within a sphere whose radius is about 0.4 of its atom's shortest bond.", "The values with spin–orbit coupling rest on a further run, with no atom moved and the spins started along c. All the others leave it out. A small change in an actinide's spin doesn't show that the coupling matters little.", "The moments on plutonium are the spins alone, without the orbital moment, which opposes the spin and is usually as large or larger. The real moments on plutonium, and their order, may be quite different, or they may vanish."], "caution": "Some of these results are doubtful; see the notes after them.", "structure": {"cell": {"a": 6.842, "c": 19.193}, "sites": [["Tl", "3a", 0, 0, 0], ["Pu", "3b", 0, 0, 0.5], ["Cl", "18f", 0.0085, 0.3957, 0.0909]], "relaxed_in": "r²SCAN+U (U = 1 eV on Pu)", "starting_structure": "a calculated one from the Alexandria database"}, "values": {"magnetic_order": "ferromagnetic", "kind_of_order_is_decided_in_this_method": true, "net_moment_μB_per_formula_unit": 3.0, "magnetisation_T": 0.13, "site_moments_μB": {"Pu": 3.34, "Cl": -0.08}, "with_spin_orbit": {"sizes_of_spin_moments_μB": {"Pu": 3.1}, "net_spin_moment_μB_per_formula_unit": 2.87}, "without_it_on_the_same_k_points": {"sizes_of_spin_moments_μB": {"Pu": 3.34}, "net_spin_moment_μB_per_formula_unit": 3.0}, "list_of_orders": [{"order": "parallel spins", "energy_meV_per_magnetic_atom": 0}, {"order": "spins opposed in none of the Pu–Pu pairs at 6.84 Å and all at 7.52 Å", "energy_meV_per_magnetic_atom": 1.0}, {"order": "spins opposed in 2/3 of the Pu–Pu pairs at 6.84 Å and 1/3 at 7.52 Å", "energy_meV_per_magnetic_atom": 1.6}, {"order": "spins opposed in 2/3 of the Pu–Pu pairs at 6.84 Å and 2/3 at 7.52 Å", "energy_meV_per_magnetic_atom": 1.9}]}, "ground_state": {"method": "r²SCAN+U", "program": "dft", "energy_above_hull_meV_per_atom": 127}, "notes_on_the_results": {"notes": ["By their coarse meshes of k-points, the list's energies can be several meV off.", "This is the lowest state found from four collinear starts. The list's distances and energies, per Pu, are from rougher runs with fewer k-points, on the structure relaxed from parallel spins. With the full k-points, and relaxed only where that promised a gain, the best other state lies 1.0 meV per Pu higher.", "The electrons with a U may settle in several states, and this is the lowest that a search found in this cell."]}}